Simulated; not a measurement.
{"formula": "Cs(NH3)NH2", "space_group": "Pnma", "property": "point defect", "of": {"defect": "P on N's site", "site": ["N", "4c", 0.1426, 0.25, 0.376]}, "method": {"name": "r²SCAN supercell at one k-point, searched from several starting structures in PBEsol, corrected for its size, and set against HSE06's band edges", "program": "VASP 6.6.1, with our DFT code for the band edges and the permittivity, and pydefect 0.10.1 for the correction", "known_error": "This sort of defect wasn't checked systematically, but donors' levels deeper than 0.1 eV were 0.4 eV from measured ones on average, and anion vacancies' 0.6 eV, and localised holes were up to 0.8 eV too deep; formation energies were 0.5 eV off for Schottky and Frenkel pairs, nearly all in halides, and a like calculation of neutral oxygen vacancies was 0.8 eV off."}, "notes": ["An electron that might trap itself beside it wasn't sought. Only the nearest neighbours are listed, so longer bonds may be left out. HSE06 often makes so wide a gap too narrow, by a few tenths of an eV or, in the widest, by over 2 eV, so levels may lie further from one edge or both than is given, and one just inside the true gap may be missed. The edges' error also passes into the formation energies of charged states, and of those with a shallow or localised carrier.", "The remaining notes are on the crystal's structure and ground state.", "The gap in r²SCAN is typically 20 to 30% too narrow, by our tests."], "caution": "Some of these results are doubtful; see the notes after them.", "values": {"host_band_gap_eV": 3.93, "stable_charges": [1, 0], "transition_levels": [{"charges": "+1/0", "above_valence_band_eV": 0.94, "below_conduction_band_eV": 2.99, "kind": "hole localised at the defect"}], "formation_energy_with_fermi_level_at_valence_band_top_eV": {"+1": -0.39, "0": 0.55}, "formation_energy_with_fermi_level_in_mid_gap_eV": 0.55, "growth_for_these_energies": {"chemical_potentials_from_elements_at_0_K_eV": {"P": -0.78, "N": -0.85}, "in_equilibrium_with": ["solid Cs₃(NH₃)₂(NH₂)₃ (structure by analogy)", "solid Cs₃(NH₃)₄H₃ (structure by analogy)", "solid Cs₃P₆N₁₁ from the Materials Project"]}, "unpaired_electrons": {"+1": 1, "0": 0}, "capture_of_a_carrier": {"charge_before": 1, "captures": "electron", "zero_phonon_line_eV": 2.99, "relaxation_energy_eV": 1.44, "mean_phonon_energy_meV": 51, "huang_rhys_factor": null, "classical_barrier_to_nonradiative_capture_eV": 0.41, "emission_peak_if_radiative_eV": 1.55, "emission_width_at_300_K_eV": 0.74}}, "structure": {"cell": {"a": 7.167, "b": 5.336, "c": 9.915}, "sites": [["Cs", "4c", 0.2205, 0.25, 0.071], ["N", "4c", 0.1426, 0.25, 0.376], ["N", "4c", 0.4945, 0.25, 0.7398], ["H", "4c", 0.1252, 0.25, 0.4784], ["H", "4c", 0.1362, 0.25, 0.756], ["H", "4c", 0.2849, 0.25, 0.3667], ["H", "8d", 0.0488, 0.5933, 0.2928]], "relaxed_in": "r²SCAN", "starting_structure": "a calculated one from the Materials Project"}, "ground_state": {"method": "r²SCAN", "program": "our DFT code", "energy_above_hull_meV_per_atom": 0, "magnetic_order": "none"}, "notes_on_the_results": {"notes": ["Charges from +2 to −2 were calculated, in a supercell of 128 atoms whose images lie 12.2 Å apart. There, at one mean-value k-point, away from Γ, VASP relaxed 13 defect structures with PBEsol, and then, with r²SCAN, the best at each charge that the defect held. A relaxation stops, often at its first step in the second functional, once it is predicted to gain under 4 meV more in the first or 8 meV in the second, and that gain is counted. One that runs out of steps may have up to 50 meV left. The size correction (after Kumagai and Oba) uses a static permittivity of 5.5 to 9.7 by axis. Of two sites it is on the one that is lowest at a charge of 0, by 0.01 eV in PBEsol. Its other charges were started only there, and on another site its levels may differ.", "Aligned by the mean electrostatic potential, HSE06's valence-band top lies 0.62 eV below r²SCAN's, and its conduction-band bottom 0.17 eV above r²SCAN's, whose gap is 3.14 eV with the supercell's settings. Unless it is said below, a deep level stays put while those edges move, so its depth changes by that edge's shift.", "At the level (+1/0) the hole is localised on and around one N (one with 4 Cs and 2 H neighbours). Its energy is taken from the orbital that it empties, in the distorted cell with that orbital filled, since r²SCAN would spread it out, and moves with the valence-band top from r²SCAN to HSE06.", "At a charge of 0, it has 2 H at 1.42 Å, where N had 2 H at 1.02 Å. At a charge of +1 the defect has the localised hole. 51% of its orbital is on one N, with 37% on one P nearby. The N's 2 bonds to H, of 1.03 Å, hardly change, and its 4 bonds to Cs, of 3.07 to 3.49 Å, change by between −0.02 and +0.40 Å. The N moves 0.38 Å relative to those neighbours. Of the atoms that hold it, one N and one P close from 4.21 to 3.12 Å.", "By these energies the crystal can't form from H₂ and N₂ at 1000 K and 1 bar (−0.71 eV for H and −1.03 eV for N), so the growth that needs the least of those gases is taken, whether or not it is the best.", "At a charge of +1 the defect can capture an electron from the conduction-band bottom, which frees 2.99 eV. The atoms then move, by 9.6 amu^½ Å in mass-weighted distance, and give 1.44 eV to phonons, so the emission peaks at 1.55 eV. Of that relaxation, 0.36 eV is the correction for the cell's size, mostly for the ions' polarisation beyond it. The motion and its forces are only those within the cell. By the forces that set off that motion, the phonons' mean energy is 51 meV, and so the Huang–Rhys factor is 28. That makes the band 0.64 eV wide at half its height in the cold, and 0.74 eV at 300 K. The two states' parabolas cross 0.41 eV up, which is the classical barrier to capture without light. Any error in HSE06's gap passes into these energies. Stiff modes rule the phonons' mean energy, and far softer ones the atoms' motion, so that Huang–Rhys factor can't be trusted. In our tests in GaN, this method's emission peaks were 0.15 to 0.9 eV too low.", "By this method a hole also traps itself in the perfect crystal, by 0.73 eV, so no more than the rest of its depth binds it to the defect.", "With the Fermi level less than 0.39 eV above the valence-band top its energy is below zero, so it would form until it had pushed the Fermi level back. The supercell's shape and volume were held, and the strain around this P reaches its images, so the formation energies may be too high or too low.", "The remaining notes are on the crystal's structure and ground state.", "Learned potentials relaxed some other structures of this formula and put them higher, and DFT didn't calculate them, so one may still be lower."]}, "run_times": {"this_property": ["Our DFT code, r²SCAN single point (32 atoms, 36 k-points): 10 s on 4 vCPUs (Intel Xeon).", "Our DFT code, HSE06 single point with band energies (32 atoms, 18 k-points, bands at 2 k-points): 38 s on 16 vCPUs (AMD EPYC).", "Our DFT code, r²SCAN single point with band energies (32 atoms, 64 k-points, bands at 4 k-points): 4 s on 16 vCPUs (AMD EPYC).", "Our DFT code, r²SCAN DFPT Γ-point phonons, permittivity and Born charges with their ground state (32 atoms, 36 k-points, further k-points of its own for the field's response): 45 s on 16 vCPUs (AMD EPYC).", "pydefect, finite-size charge corrections, 16 runs: 2 to 8 s each on 4 vCPUs, summing to 46 s.", "Its runs, timed or not, include those on the perfect crystal, and any on an element, but not those behind its hull of competing phases."]}}